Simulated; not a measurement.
{"formula": "C13H16N4OS", "space_group": "P-1", "property": "Bader charges", "method": {"name": "r²SCAN+rVV10, with Bader's analysis of the density", "program": "our DFT code", "known_error": "In our tests on over 100 crystals, our DFT code's and VASP's mean charges of an element differed by 0.01 e in the median, and by about 0.3 e at most, in perchlorates, where our DFT code's match a calculation with all the electrons."}, "notes": ["Sites are numbered by element in the order of the structure's list, and are given only where an element's atoms differ by 0.05 e or more.", "A Bader charge is not an oxidation state: in a salt it's usually smaller, and in an alloy it also counts how the atoms share the space.", "Our own script averages the atoms' charges, and gives any maximum of the density on a bond between two like atoms of a non-metal or metalloid to those atoms.", "The remaining notes are on the crystal's structure and ground state.", "In a crystal of molecules, the gap in r²SCAN+rVV10 was typically 35 to 45% narrower than by G₀W₀ in our tests."], "structure": {"cell": {"a": 5.072, "b": 9.552, "c": 13.758, "alpha": 89.93, "beta": 102.91, "gamma": 95.16}, "sites": [["C", "2i", 0.0182, 0.1641, 0.3839], ["C", "2i", 0.0459, 0.7628, 0.9362], ["C", "2i", 0.1064, 0.2483, 0.88], ["C", "2i", 0.1045, 0.8491, 0.1069], ["C", "2i", 0.12, 0.7769, 0.8402], ["C", "2i", 0.1684, 0.3352, 0.0488], ["C", "2i", 0.1516, 0.6262, 0.6252], ["C", "2i", 0.1783, 0.8531, 0.0164], ["C", "2i", 0.2411, 0.3398, 0.9565], ["C", "2i", 0.2236, 0.4878, 0.6658], ["C", "2i", 0.3539, 0.8778, 0.8301], ["C", "2i", 0.4328, 0.4251, 0.6191], ["C", "2i", 0.5118, 0.2874, 0.6674], ["H", "2i", 0.0374, 0.4159, 0.6535], ["H", "2i", 0.0974, 0.8736, 0.4794], ["H", "2i", 0.1664, 0.2517, 0.8091], ["H", "2i", 0.2057, 0.9211, 0.1673], ["H", "2i", 0.2369, 0.4005, 0.1823], ["H", "2i", 0.2961, 0.9855, 0.8298], ["H", "2i", 0.2969, 0.4995, 0.7467], ["H", "2i", 0.339, 0.9296, 0.0058], ["H", "2i", 0.3373, 0.2083, 0.6573], ["H", "2i", 0.3535, 0.4096, 0.539], ["H", "2i", 0.4064, 0.4141, 0.9464], ["H", "2i", 0.3357, 0.7559, 0.3654], ["H", "2i", 0.4213, 0.8605, 0.7618], ["H", "2i", 0.3881, 0.4991, 0.3728], ["H", "2i", 0.4041, 0.6975, 0.2525], ["H", "2i", 0.5241, 0.8683, 0.8934], ["O", "2i", 0.3105, 0.4228, 0.1216], ["N", "2i", 0.0272, 0.302, 0.2333], ["N", "2i", 0.0337, 0.7198, 0.6745], ["N", "2i", 0.0781, 0.8053, 0.5361], ["N", "2i", 0.1845, 0.6785, 0.5407], ["S", "2i", 0.1707, 0.0239, 0.3595]], "relaxed_in": "r²SCAN+rVV10", "starting_structure": "a measured one from the Crystallography Open Database"}, "values": {"mean_charges_e": {"C": 0.22, "H": 0.11, "O": -1.21, "N": -0.84, "S": -0.03}, "charges_of_unlike_sites_e": {"C1": 0.67, "C2": -0.01, "C3": -0.04, "C4": -0.02, "C5": 0.65, "C6": 0.58, "C7": 1.06, "C8": -0.04, "C9": -0.02, "C10": 0.04, "C11": -0.04, "C12": 0.06, "C13": -0.02, "H1": 0.05, "H2": 0.5, "H3": 0.06, "H4": 0.07, "H5": 0.63, "H6": 0.07, "H7": 0.05, "H8": 0.04, "H9": 0.01, "H10": 0.03, "H11": 0.1, "H12": 0.01, "H13": 0.07, "H14": -0.01, "H15": 0.0, "H16": 0.05, "N1": -0.83, "N2": -0.94, "N3": -0.87, "N4": -0.74}, "mean_basin_volumes_Å3": {"C": 9.6, "H": 5.9, "O": 17.4, "N": 13.1, "S": 33.7}}, "ground_state": {"method": "r²SCAN+rVV10", "program": "our DFT code", "energy_above_hull_meV_per_atom": 213, "magnetic_order": "none"}, "notes_on_the_results": {"notes": ["The remaining notes are on the crystal's structure and ground state.", "Its volume ends 8% smaller than in the measured structure from which it began. The calculation leaves out thermal and zero-point expansion."]}, "run_times": {"this_property": ["Our DFT code, r²SCAN+rVV10 single point with Bader charges (70 atoms, 64 k-points): 47 s on 16 vCPUs (AMD EPYC)."]}}